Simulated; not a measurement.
{"formula": "LaTb3Cr4O12", "space_group": "Pm", "property": "relaxed structure and formation energy", "method": {"name": "r²SCAN+U (U = 1 eV on Cr)", "program": "our DFT code", "known_error": "On oxides and halides with a U in our tests, it missed measured formation enthalpies by 0.03 eV per atom and volumes by 1% on average. Its competing phases and elements may have used any of our builds. Put on one zero, their energies agreed within 0.13 meV per atom in nine of ten, but about one magnetic run in fifty ended in another state."}, "notes": ["A learned potential took the relaxation's first steps, and DFT finished it. No distortion of lower symmetry was looked for, except any that an order of spins or orbitals brings, so the crystal may be unstable against one.", "The hull is built from a list of measured and predicted phases of these elements, in the same method. Most of those were relaxed by a learned potential and then loosely by DFT, which in a few left the potential's cell as it was.", "The energies of the metals with a U, and of O₂, F₂ and Cl₂, each have a shift that is fitted to measured formation enthalpies.", "A label such as Tb1 counts that element's sites, in the structure's order.", "Our list of phases has no other structure of this formula, so none was compared.", "Tb is calculated as trivalent, with its 4f electrons held in the core, so their moment and levels are left out. Its PAW file is pslibrary's, regenerated with an added f projector that was set by agreement with VASP.", "Holding 4f in the core leaves false steps in formation energy from one lanthanide to the next. In our tests against measurement, and relative to La₂O₃, the sesquioxides in plain r²SCAN are bound too weakly by 0.4 eV for each Pr, 0.25 for Nd and 0.1 for Sm, and too strongly by up to 0.1 for Tb to Er and 0.2 for Tm. Gd's and Lu's, with 4f in the valence, are 0.15 and 0.2 too weak on that scale. The steps are smaller in alloys. The energy above the hull mostly cancels these steps. A frozen 4f shell overstates the lanthanides' contraction. In our r²SCAN tests against measured cells, insulators' volumes were typically 2% too large with Pr or Nd and 1 to 2% too small with Dy to Tm, against 0.5% too large with Y, La or Lu. Tb's filled 4f level can really lie above the anions' bands, and narrow the gap greatly. Tb₂O₃'s measured optical gap is 3.8 eV (quoted by Gillen et al., arXiv:1208.0503), while in our test HSE06 gave 5.1 with Tb's 4f shell frozen.", "In our tests on oxides, the gap in r²SCAN with a U missed measured ones by 0.5 eV on average, and was about as often too wide as too narrow.", "r²SCAN+U can choose the wrong magnetic order, or give one to a crystal that really has none."], "values": {"formation_energy_eV_per_atom": -3.222, "energy_above_hull_meV_per_atom": 12, "band_gap_eV": 2.96, "gap_is_direct": false, "least_direct_gap_eV": 2.99, "density_g_per_cm3": 7.51, "volume_Å3_per_atom": 11.24, "magnetic_order_without_4f_moments": "antiferromagnetic", "kind_of_order_is_decided_in_this_method": true, "net_moment_without_4f_moments_μB_per_formula_unit": 0.0, "dimensions_of_bonding": 3, "is_polar": true, "nearest_neighbours_Å": {"Cr–O": 1.96, "Tb–O": 2.26, "La–O": 2.36}, "neighbours": {"La": "8 O at 2.36 to 2.72 Å [1 more O at 3.04 Å]", "Tb1 and Tb2": "8 O at 2.26 to 2.72 Å [1 more O at 3.13 to 3.16 Å]", "Tb3": "8 O at 2.27 to 2.64 Å [1 more O at 3.17 Å]", "Cr1 and Cr2": "6 O at 1.96 to 2.01 Å [CrO₆ octahedron, angles 86 to 95°]", "O1 and O2": "2 Cr at 1.99 to 2.01 Å (148 to 155° apart), 1 Tb at 2.26 to 2.31 Å and 1 La at 2.36 to 2.49 Å", "O3 and O4": "2 Cr at 1.96 Å (146 to 147° apart) and 2 Tb at 2.26 to 2.33 Å", "O5": "2 Cr at 1.97 Å (152° apart), 1 La at 2.38 Å and 2 Tb at 2.52 and 2.64 Å", "O6": "2 Cr at 1.99 and 2.00 Å (146° apart), 2 Tb at 2.30 and 2.63 Å and 1 La at 2.64 Å", "O7": "2 Cr at 2.00 Å (150° apart) and 3 Tb (1 at 2.32, 1 at 2.46 and 1 at 2.72 Å)", "O8": "2 Cr at 1.99 and 2.00 Å (148° apart), 2 Tb at 2.31 and 2.50 Å and 1 La at 2.72 Å"}, "shortest_distances_of_other_pairs_Å": {"Tb–Cr": 3.06, "La–Cr": 3.16, "La–Tb": 3.69, "Tb–Tb": 3.7, "Cr–Cr": 3.76}, "lowest_mixture_of_other_formulas": [{"formula": "TbCrO3", "space_group": "Pnma", "share_of_atoms": 0.75, "formation_energy_eV_per_atom": -3.246, "structure_is_from": "the Materials Project"}, {"formula": "LaCrO3", "space_group": "Pnma", "share_of_atoms": 0.25, "formation_energy_eV_per_atom": -3.199, "structure_is_from": "the Materials Project"}], "energy_above_that_mixture_meV_per_atom": 12}, "structure": {"cell": {"a": 5.327, "b": 7.63, "c": 5.529, "beta": 90.06}, "sites": [["La", "1a", -0.0005, 0, -0.0026], ["Tb", "1a", 0.4734, 0, 0.5101], ["Tb", "1b", 0.5053, 0.5, 0.3905], ["Tb", "1b", 0.974, 0.5, 0.8858], ["Cr", "2c", 0.4889, 0.2539, 0.9511], ["Cr", "2c", 0.9916, 0.2531, 0.4492], ["O", "1a", 0.5633, 0, 0.9182], ["O", "1a", 0.89, 0, 0.436], ["O", "1b", 0.091, 0.5, 0.4796], ["O", "1b", 0.3873, 0.5, 0.9857], ["O", "2c", 0.1963, 0.2091, 0.7408], ["O", "2c", 0.2978, 0.2034, 0.2547], ["O", "2c", 0.6936, 0.3046, 0.6558], ["O", "2c", 0.7901, 0.3054, 0.1529]], "relaxed_in": "r²SCAN+U (U = 1 eV on Cr)", "before_relaxation": {"source": "a guess, made by putting other elements into another crystal's structure, and relaxing or resizing it with learned potentials", "space_group": "Pm", "cell": {"a": 5.333, "b": 7.63, "c": 5.524, "beta": 90.06}, "sites": [["La", "1a", 0, 0, 0], ["Tb", "1a", 0.4725, 0, 0.5108], ["Tb", "1b", 0.5057, 0.5, 0.3905], ["Tb", "1b", 0.9729, 0.5, 0.8858], ["Cr", "2c", 0.4889, 0.254, 0.9511], ["Cr", "2c", 0.9916, 0.253, 0.4491], ["O", "1a", 0.5734, 0, 0.9123], ["O", "1a", 0.8827, 0, 0.4294], ["O", "1b", 0.0988, 0.5, 0.487], ["O", "1b", 0.3797, 0.5, 0.9921], ["O", "2c", 0.1941, 0.2039, 0.7437], ["O", "2c", 0.2995, 0.1999, 0.2567], ["O", "2c", 0.6922, 0.3088, 0.6538], ["O", "2c", 0.792, 0.3087, 0.1507]]}}, "notes_on_the_results": {"notes": ["Through its 8 O, La shares faces with 2 Cr, edges with 4 Tb and 4 Cr, and corners with 6 Tb and 2 Cr. Through its 8 O, Tb1 shares faces with 2 Cr, edges with 2 La, 2 Tb and 4 Cr, and corners with 2 La, 4 Tb and 2 Cr. Through its 8 O, Tb2 shares faces with 2 Cr, edges with 4 Tb and 4 Cr, and corners with 4 La, 2 Tb and 2 Cr. Through its 8 O, Tb3 shares faces with 2 Cr, edges with 2 La, 2 Tb and 4 Cr, and corners with 6 Tb and 2 Cr. Through its 6 O, Cr1 shares faces with 2 Tb, edges with 2 La and 2 Tb, and corners with 2 Tb and 6 Cr (Cr–O–Cr 146 to 155°). Through its 6 O, Cr2 shares faces with 1 La and 1 Tb, edges with 4 Tb, and corners with 1 La, 1 Tb and 6 Cr (Cr–O–Cr 146 to 152°).", "The formation energy is relative to double hcp La, hcp Tb (taken without spin, though weak 5d moments would lower that metal by about 20 meV per atom in r²SCAN with 4f frozen), Cr's fitted energy and O₂'s fitted energy.", "The relaxed crystal is itself among the listed phases, one built by analogy with a form of LaSm₃Cr₄O₁₂.", "Occupations of the d shells' natural orbitals, out of 1 for each spin, with U = 1 eV on Cr: Cr1, majority 0.98 × 3, 0.30 × 2 and minority 0.24 × 2, 0.11, 0.10, 0.09; Cr2, majority 0.98 × 3, 0.30 × 2 and minority 0.24 × 2, 0.11, 0.10 × 2.", "The band gap is indirect, from the zone-boundary point k = (0.5, 0, −0.5) to Γ. The least direct gap lies at the zone-boundary point k = (0.5, 0, −0.5). Here k is in the reciprocal axes of the conventional cell."]}, "run_times": {"relaxation_and_ground_state": ["The learned potential PET-OMat, first guess at the structure, which DFT may not use (20 atoms): 11 s on 4 vCPUs (AMD EPYC).", "Our DFT code, r²SCAN+U single point, 7 runs (20 atoms): from 10 s (36 k-points, light settings) to 18 s (36 k-points, spin-polarised) on 4 vCPUs (AMD EPYC), summing to 82 s.", "Our DFT code, r²SCAN+U single point, 34 runs (spin-polarised): from 6 s (20 atoms, 36 k-points, light settings) to 32 s (20 atoms, 180 k-points) on 16 vCPUs (AMD EPYC), summing to 6.0 min.", "Our DFT code, r²SCAN+U relaxation, 2 runs (20 atoms, 36 k-points, spin-polarised, 5 steps): 11 to 12 s each on 16 vCPUs (AMD EPYC).", "Our DFT code, r²SCAN+U single point with band energies, 4 runs (20 atoms, 180 k-points, spin-polarised): from 26 s (bands at 15 k-points) to 42 s (bands at 152 k-points) on 16 vCPUs (AMD EPYC), summing to 2.2 min.", "Together these used 2.4 vCPU-hours."]}}